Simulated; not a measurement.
{"formula": "Fe2SiO4", "space_group": "Pnma", "property": "the elastic constants, and the bulk, shear and Young's moduli", "method": {"name": "small strains, starting from the crystal as relaxed in r²SCAN", "program": "our DFT code", "run_in": "r²SCAN", "as_run": ["Our DFT code strained the relaxed crystal, in r²SCAN."], "in_general": "The cell is strained slightly along each independent direction, its atoms are relaxed, and the elastic constants are read from the stresses, in the ground state's own method and magnetic order. The moduli are Hill's means for a dense polycrystal at 0 K. They say how a perfect crystal gives at first, and nothing of when it yields or breaks. Our DFT code, VASP or ABINIT gives the forces and stresses, and our own scripts fit the constants to them. Outside our DFT code they also relax the atoms, and they correct VASP's stress for its cutoff."}, "notes": ["Our DFT code strained the relaxed crystal, in r²SCAN."], "values": {"bulk_modulus_in_GPa": 140, "shear_modulus_in_GPa": 47, "Young's_modulus_in_GPa": 128}, "structure": {"cell": {"a": 10.406, "b": 6.055, "c": 4.821}, "sites": [["Fe", "4a", 0, 0, 0], ["Fe", "4c", 0.22, 0.25, 0.4853], ["Si", "4c", 0.4021, 0.25, 0.9326], ["O", "4c", 0.0469, 0.25, 0.708], ["O", "4c", 0.4095, 0.25, 0.2701], ["O", "8d", 0.1671, 0.5347, 0.2924]], "relaxed_in": "r²SCAN", "starting_structure": "a measured one from the Crystallography Open Database"}, "notes_on_the_results": {"notes": ["Elastic constants in GPa (atoms relaxed under strains of about 1%, x along a and y in the plane of a and b): C₁₁ = 164, C₁₂ = 95.9, C₁₃ = 106, C₂₂ = 251, C₂₃ = 107, C₃₃ = 266, C₄₄ = 44.5, C₅₅ = 56.0, C₆₆ = 26.9.", "A polycrystal, by Hill's mean: bulk modulus 140 GPa, shear modulus 47.4 GPa, Young's modulus 128 GPa, Poisson's ratio 0.35."]}, "run_times": {"this_calculation": ["Our DFT code, r²SCAN relaxation in a fixed cell for the elastic constants, 7 runs (28 atoms, 720 k-points, spin-polarised): from 12 min (2 steps) to 71 min (6 steps) on 16 vCPUs, summing to 5.0 h.", "Our DFT code, r²SCAN single point for the elastic constants (28 atoms, 720 k-points, spin-polarised): 4.0 min on 16 vCPUs (AMD EPYC).", "Together these used 81 vCPU-hours."]}}